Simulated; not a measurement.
{"formula": "Pd2AuSb", "space_group": "P4/mmm", "property": "Mössbauer parameters", "of": {"nucleus": "197Au"}, "method": {"name": "r²SCAN", "program": "dft", "known_error": "Those of linear gold(I) were 11 to 38% too small, and those of square-planar gold(III) up to 1.9 mm/s off, most of all where the measured one is near zero."}, "notes": ["Spin–orbit coupling is left out, which can move the gradients at and beside Au and Sb. In our tests it moved some heavy elements' by next to nothing, and Bi's in Bi₂Se₃ by over half."], "values": {"sites": {"Au": {"isomer_shift_mm_per_s": null, "quadrupole_splitting_mm_per_s": 0.65, "Vzz_1e21_V_per_m2": 6.15, "asymmetry": 0, "Vzz_axis": "along c (towards a neighbouring Sb)"}}}, "structure": {"cell": {"a": 3.453, "c": 5.863}, "sites": [["Pd", "2g", 0, 0, 0.2526], ["Au", "1c", 0.5, 0.5, 0], ["Sb", "1d", 0.5, 0.5, 0.5]], "relaxed_in": "r²SCAN", "starting_structure": "a calculated one from the Alexandria database"}, "ground_state": {"method": "r²SCAN", "program": "dft", "energy_above_hull_meV_per_atom": 106, "magnetic_order": "none"}, "notes_on_the_results": {"notes": ["The parameters are for atoms at rest. Velocities are for the γ ray of 77.3 keV. The splitting has the sign of eQVzz, for the ground level's tabulated quadrupole moment Q of +547 mb (Stone, IAEA, INDC(NDS)-0833, 2021).", "At Au the isomer shift comes out as +0.63 mm/s.", "By Löwdin's projections in the DFT code, Au's d orbitals hold 9.74 electrons, and dxy + dx²−y² − (dxz + dyz)/2 − dz² is +0.05, with z along the axis of Vzz. These counts move charge from anions to cations, so they compare only between sites with like neighbours, and to about 0.03 electron. A positive imbalance makes Vzz more positive, but uneven p orbitals, which aren't counted, often outweigh it.", "The isomer shift is against a source in Pt, from the density at the nucleus by a straight line that is fitted to the measured shifts of 12 sites. It misses those by nearly a fifth of their range, so the shift isn't given as a value."]}, "run_times": {"this_property": ["r²SCAN single point with electric field gradients (4 atoms, 13,754 k-points): 67 s on 4 vCPUs (Intel Xeon).", "r²SCAN single point with electric field gradients on a coarser k-mesh as a check (4 atoms, 5,600 k-points): 37 s on 4 vCPUs (Intel Xeon).", "r²SCAN single point (4 atoms, 3,072 k-points): 13 s on 4 vCPUs (AMD EPYC).", "Together these used 7.8 vCPU-minutes."]}}